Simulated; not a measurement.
{"series": "The ions of TaCl3(OiPr)ₙ, in the gas", "what_changes": "the number of OiPr ligands, n", "about": "These values are gathered from the members' own records, and the series may have further members that aren't given here. A pair of members is compared in the methods that have both. The methods disagree on it if two put it in opposite orders, each by more than any stated margin, and it's otherwise too close to tell if one is within that margin. Signs are counted likewise. A percentage is null where the mean size is within the margin. Agreement between methods doesn't show that they're right.", "quantities": [{"quantity": "the vertical ionisation energy, in eV", "methods_and_checks": ["Single points in PySCF, in a triple-zeta basis with diffuse functions (quadruple zeta for CCSD(T)), on ωB97X-D3(BJ) structures, with a shared spin–orbit shift and, unless the value is vertical, zero-point energy. A member may never have been made. The check that follows covers only the members that are marked as within it. On 24 measured vertical ionisation energies of transition metals' compounds (d⁰ and d¹⁰ halides and oxides, metallocenes and two carbonyls), ωB97M-V is off by a mean of 0.22 eV (2.3%), which passes the limit of 5% that was set beforehand, as do its trends."], "members": [{"member": "TaCl3", "note": "The methods disagree on the spin of TaCl3: the triplet is lower in PBE0-D3(BJ), by up to 0.03 eV. The relaxed TaCl3 is taken as the singlet in every method. In ωB97M-V, TaCl3 is a mixture of spins (⟨S²⟩ is 0.43, against 0.00 for a pure singlet), and no energy is corrected for that.", "ωB97M-V": 7.82, "PBE0-D3(BJ)": 7.65, "r²SCAN-D4": 7.6, "B2GP-PLYP-D3(BJ)": 7.61, "CCSD(T)": 7.68}, {"member": "TaCl3(OiPr)", "ωB97M-V": 7.2, "PBE0-D3(BJ)": 7.07, "r²SCAN-D4": 6.95, "B2GP-PLYP-D3(BJ)": 6.91}, {"member": "TaCl3(OiPr)2", "ωB97M-V": 10.39, "PBE0-D3(BJ)": 9.94, "r²SCAN-D4": 9.56, "B2GP-PLYP-D3(BJ)": 10.29}], "agreement": {"margin": 0.05, "all methods": {"on_each_member's_sign": {"agree": 3, "disagree": 0}, "on_each_pair's_order": {"agree": 3, "disagree": 0}}, "PBE0-D3(BJ) against ωB97M-V": {"on_each_member's_sign": {"agree": 3, "disagree": 0}, "on_each_pair's_order": {"agree": 3, "disagree": 0}, "mean_difference": -0.25, "mean_absolute_difference_as_percent_of_the_mean_size": 3.0, "mean_absolute_difference_in_changes_between_members_as_percent_of_their_mean_size": 10.0}, "r²SCAN-D4 against ωB97M-V": {"on_each_member's_sign": {"agree": 3, "disagree": 0}, "on_each_pair's_order": {"agree": 3, "disagree": 0}, "mean_difference": -0.433, "mean_absolute_difference_as_percent_of_the_mean_size": 5.1, "mean_absolute_difference_in_changes_between_members_as_percent_of_their_mean_size": 19.1}, "B2GP-PLYP-D3(BJ) against ωB97M-V": {"on_each_member's_sign": {"agree": 3, "disagree": 0}, "on_each_pair's_order": {"agree": 3, "disagree": 0}, "mean_difference": -0.2, "mean_absolute_difference_as_percent_of_the_mean_size": 2.4, "mean_absolute_difference_in_changes_between_members_as_percent_of_their_mean_size": 6.0}}}, {"quantity": "the adiabatic ionisation energy, in eV", "methods_and_checks": ["Single points in PySCF, in a triple-zeta basis with diffuse functions (quadruple zeta for CCSD(T)), on ωB97X-D3(BJ) structures, with a shared spin–orbit shift and, unless the value is vertical, zero-point energy. A member may never have been made. Each ion has the lowest form that any start reached. Other isomers weren't searched for, and may lie lower. The check that follows covers only the members that are marked as within it. On 23 measured adiabatic ionisation energies of transition metals' compounds (small oxides, carbonyls, Cp compounds and three monofluorides), ωB97M-V is off by a mean of 0.22 eV (2.9%), which passes the limit of 5% that was set beforehand, as do its trends."], "members": [{"member": "TaCl3", "note": "The methods disagree on the spin of TaCl3: the triplet is lower in PBE0-D3(BJ), by up to 0.03 eV. The relaxed TaCl3 is taken as the singlet in every method. In ωB97M-V, TaCl3 is a mixture of spins (⟨S²⟩ is 0.43, against 0.00 for a pure singlet), and no energy is corrected for that.", "ωB97M-V": 7.69, "PBE0-D3(BJ)": 7.52, "r²SCAN-D4": 7.49, "B2GP-PLYP-D3(BJ)": 7.5, "CCSD(T)": 7.59}, {"member": "TaCl3(OiPr)", "ωB97M-V": 6.34, "PBE0-D3(BJ)": 6.22, "r²SCAN-D4": 6.14, "B2GP-PLYP-D3(BJ)": 6.1}, {"member": "TaCl3(OiPr)2", "ωB97M-V": 9.18, "PBE0-D3(BJ)": 8.97, "r²SCAN-D4": 8.92, "B2GP-PLYP-D3(BJ)": 9.08}], "agreement": {"margin": 0.05, "all methods": {"on_each_member's_sign": {"agree": 3, "disagree": 0}, "on_each_pair's_order": {"agree": 3, "disagree": 0}}, "PBE0-D3(BJ) against ωB97M-V": {"on_each_member's_sign": {"agree": 3, "disagree": 0}, "on_each_pair's_order": {"agree": 3, "disagree": 0}, "mean_difference": -0.167, "mean_absolute_difference_as_percent_of_the_mean_size": 2.2, "mean_absolute_difference_in_changes_between_members_as_percent_of_their_mean_size": 3.2}, "r²SCAN-D4 against ωB97M-V": {"on_each_member's_sign": {"agree": 3, "disagree": 0}, "on_each_pair's_order": {"agree": 3, "disagree": 0}, "mean_difference": -0.22, "mean_absolute_difference_as_percent_of_the_mean_size": 2.8, "mean_absolute_difference_in_changes_between_members_as_percent_of_their_mean_size": 2.1}, "B2GP-PLYP-D3(BJ) against ωB97M-V": {"on_each_member's_sign": {"agree": 3, "disagree": 0}, "on_each_pair's_order": {"agree": 3, "disagree": 0}, "mean_difference": -0.177, "mean_absolute_difference_as_percent_of_the_mean_size": 2.3, "mean_absolute_difference_in_changes_between_members_as_percent_of_their_mean_size": 4.9}}}, {"quantity": "the adiabatic electron affinity, in eV", "methods_and_checks": ["Single points in PySCF, in a triple-zeta basis with diffuse functions (quadruple zeta for CCSD(T)), on ωB97X-D3(BJ) structures, with a shared spin–orbit shift and, unless the value is vertical, zero-point energy. A member may never have been made. Each ion has the lowest form that any start reached. Other isomers weren't searched for, and may lie lower. The check that follows covers only the members that are marked as within it. On 36 measured adiabatic electron affinities of transition metals' compounds (mostly oxides and carbonyls, with only two halides), ωB97M-V is off by a mean of 0.20 eV (9.8%), which passes the limit of 12% that was set beforehand, as do its trends."], "members": [{"member": "TaCl3", "note": "The methods disagree on the spin of TaCl3: the triplet is lower in PBE0-D3(BJ), by up to 0.03 eV. The relaxed TaCl3 is taken as the singlet in every method. In ωB97M-V, TaCl3 is a mixture of spins (⟨S²⟩ is 0.43, against 0.00 for a pure singlet), and no energy is corrected for that. Its own record has more doubts.", "ωB97M-V": 1.27, "PBE0-D3(BJ)": 1.42, "r²SCAN-D4": 1.28, "B2GP-PLYP-D3(BJ)": 1.24, "CCSD(T)": 1.3}, {"member": "TaCl3(OiPr)", "note": "In ωB97M-V, TaCl3(OiPr)⁻ is a mixture of spins (⟨S²⟩ is 0.18, against 0.00 for a pure singlet), and no energy is corrected for that.", "ωB97M-V": 1.58, "PBE0-D3(BJ)": 1.35, "r²SCAN-D4": 1.36, "B2GP-PLYP-D3(BJ)": 1.43}, {"member": "TaCl3(OiPr)2", "ωB97M-V": 1.66, "PBE0-D3(BJ)": 1.44, "r²SCAN-D4": 1.31, "B2GP-PLYP-D3(BJ)": 1.37}], "agreement": {"margin": 0.05, "all methods": {"on_each_member's_sign": {"agree": 3, "disagree": 0}, "on_each_pair's_order": {"agree": 0, "disagree": 2, "too_close_to_tell": 1}}, "PBE0-D3(BJ) against ωB97M-V": {"on_each_member's_sign": {"agree": 3, "disagree": 0}, "on_each_pair's_order": {"agree": 1, "disagree": 1, "too_close_to_tell": 1}, "mean_difference": -0.1, "mean_absolute_difference_as_percent_of_the_mean_size": 13.3, "mean_absolute_difference_in_changes_between_members_as_percent_of_their_mean_size": 97.4}, "r²SCAN-D4 against ωB97M-V": {"on_each_member's_sign": {"agree": 3, "disagree": 0}, "on_each_pair's_order": {"agree": 1, "disagree": 0, "too_close_to_tell": 2}, "mean_difference": -0.187, "mean_absolute_difference_as_percent_of_the_mean_size": 12.9, "mean_absolute_difference_in_changes_between_members_as_percent_of_their_mean_size": 92.3}, "B2GP-PLYP-D3(BJ) against ωB97M-V": {"on_each_member's_sign": {"agree": 3, "disagree": 0}, "on_each_pair's_order": {"agree": 2, "disagree": 1}, "mean_difference": -0.157, "mean_absolute_difference_as_percent_of_the_mean_size": 10.4, "mean_absolute_difference_in_changes_between_members_as_percent_of_their_mean_size": 66.7}}}, {"quantity": "the peak of the total cross section for ionisation by electrons, in Å²", "methods_and_checks": ["The binary-encounter-Bethe (BEB) model, on PySCF's Hartree–Fock orbitals with its threshold moved to DFT's ionisation energy, or on G₀W₀'s levels from ωB97X-D3(BJ). Both have core potentials beyond Ne. On 1 measured peak cross section of a transition metal's compound, BEB on Hartree–Fock's levels is off by 0.30 Å² (2.0%), but that is too few to judge."], "members": [{"member": "TaCl3", "note": "The methods disagree on the spin of TaCl3: the triplet is lower in PBE0-D3(BJ), by up to 0.03 eV. The relaxed TaCl3 is taken as the singlet in every method. In ωB97M-V, TaCl3 is a mixture of spins (⟨S²⟩ is 0.43, against 0.00 for a pure singlet), and no energy is corrected for that.", "BEB on Hartree–Fock's levels": 13.6, "BEB on G₀W₀'s levels": 15.2}, {"member": "TaCl3(OiPr)", "BEB on Hartree–Fock's levels": 21.7, "BEB on G₀W₀'s levels": 25.1}, {"member": "TaCl3(OiPr)2", "BEB on Hartree–Fock's levels": 30.2, "BEB on G₀W₀'s levels": 35.2}], "agreement": {"BEB on G₀W₀'s levels against BEB on Hartree–Fock's levels": {"on_each_member's_sign": {"agree": 3, "disagree": 0}, "on_each_pair's_order": {"agree": 3, "disagree": 0}, "mean_difference": 3.33, "mean_absolute_difference_as_percent_of_the_mean_size": 15.3, "mean_absolute_difference_in_changes_between_members_as_percent_of_their_mean_size": 20.5}}}, {"quantity": "the mean static electronic polarisability, in Å³", "methods_and_checks": ["ωB97M-V without its VV10 term, in PySCF, with all electrons in x2c-TZVPPall and diffuse functions. The polarisability is the electronic part alone, from the dipole in small static fields. The check that follows covers only the members that are marked as within it. On 16 measured polarisabilities (of hydrides, halides, three metallocenes and OsO4), ωB97M-V is off by a mean of 0.31 Å³ (3.6%), which passes the limit of 6% that was set beforehand, as do its trends."], "members": [{"member": "TaCl3", "note": "The methods disagree on the spin of TaCl3: the triplet is lower in PBE0-D3(BJ), by up to 0.03 eV. The relaxed TaCl3 is taken as the singlet in every method. In ωB97M-V, TaCl3 is a mixture of spins (⟨S²⟩ is 0.43, against 0.00 for a pure singlet), and no energy is corrected for that.", "ωB97M-V": 13.2}, {"member": "TaCl3(OiPr)", "ωB97M-V": 19.1}, {"member": "TaCl3(OiPr)2", "ωB97M-V": 25.5}]}]}